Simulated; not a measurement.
{"formula": "ZrTi2Se4", "space_group": "C2/m", "property": "magnetic ground state among collinear orders", "method": {"name": "r²SCAN", "program": "dft", "known_error": "On metals with no moment on V to Ni or in an f shell in our tests, it told rightly whether a magnet has a net moment or is an antiferromagnet in 4 of 7, gave moments to 7 of 18 that have no magnetic order, and made weak magnets' moments several times too large. Its competing phases and elements may have used any of our builds. Put on one zero, their energies agreed within 0.13 meV per atom in nine of ten, but about one magnetic run in fifty ended in another state."}, "notes": ["The moments are spins alone, and a site's is that within a sphere whose radius is about 0.4 of its atom's shortest bond.", "The polarisation is averaged over about 0.1 eV.", "Without a U, r²SCAN can turn an insulating sulfide or selenide with moments into a metal, as r²SCAN did GaV₄S₈ in our tests, though most such metals had no gap in HSE06 either.", "r²SCAN can give a metal moments that are too large, or that the real one lacks, and can choose the wrong order."], "caution": "Some of these results are doubtful; see the notes after them.", "values": {"magnetic_order": "ferromagnetic", "kind_of_order_is_decided_in_this_method": true, "net_moment_μB_per_formula_unit": 1.82, "magnetisation_T": 0.14, "site_moments_μB": {"Zr": -0.11, "Ti": 0.78}, "spin_polarisation_at_fermi_level_percent": 30, "list_of_orders": [{"order": "parallel spins", "energy_meV_per_magnetic_atom": 0}, {"order": "spins opposed in none of the Ti–Ti pairs at 3.27 Å, all at 4.29 Å and 1/3 at 6.16 Å", "energy_meV_per_magnetic_atom": 5.4}, {"order": "spins opposed in half of the Ti–Ti pairs at 3.27 Å, half at 4.29 Å and 1/3 at 6.16 Å", "energy_meV_per_magnetic_atom": 29}, {"order": "spins opposed in half of the Ti–Ti pairs at 3.27 Å, half at 4.29 Å and 2/3 at 6.16 Å", "energy_meV_per_magnetic_atom": 30}, {"order": "spins opposed in all of the Ti–Ti pairs at 3.27 Å, none at 4.29 Å and all at 6.16 Å (0.5 μB on Ti)", "energy_meV_per_magnetic_atom": 49}]}, "structure": {"cell": {"a": 13.911, "b": 3.688, "c": 6.583, "beta": 117.8}, "sites": [["Zr", "2a", 0, 0, 0], ["Ti", "4i", 0.2508, 0, 0.2953], ["Se", "4i", 0.1172, 0, 0.4606], ["Se", "4i", 0.361, 0, 0.0269]], "relaxed_in": "r²SCAN", "starting_structure": "a calculated one from the Alexandria database"}, "ground_state": {"method": "r²SCAN", "program": "dft", "energy_above_hull_meV_per_atom": 37}, "notes_on_the_results": {"notes": ["By their coarse meshes of k-points, the list's energies can be several meV off.", "This is the lowest state found from 14 collinear starts. The list's distances and energies, per Ti, are from rougher runs with fewer k-points, on the structure relaxed from parallel spins. With the two compared states relaxed and with the full k-points, the best other state lies 4.9 meV per Ti higher. The list leaves out further states, from +31 up."]}}